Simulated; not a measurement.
{"step": "CH3CH2OH* → CH3CHOH* + H*", "covered_by": "(MeCp)*, 3 in the cell, or 1.9 a nm²", "abbreviations": {"MeCp": "methylcyclopentadienyl, C6H7"}, "face": "Rh(111)", "about": "Part of a network of reactions for the thermal atomic layer deposition of Rh on itself. The slab was cut from the crystal at rev-vdW-DF2's lattice (a = 3.811 Å), and is 6.6 Å thick, with its lowest 50% of atoms held. In rev-vdW-DF2's tests of this slab with Cl, CO and an adatom, a finer k-mesh than the energies' moved an energy of adsorption by up to 0.01 eV (0.6%), a wider cell (where the site was the same) by 0.04 eV (2.1%), and more held layers by 0.06 eV (3.0%), where the percentages are of those energies' mean size. The clean slab has no moment in rev-vdW-DF2, but r²SCAN+rVV10 has a magnetic state that is 3 meV an atom lower, which isn't used.", "method": "Plane-wave PAW DFT in our DFT code. rev-vdW-DF2 made the structures and vibrations, from starts that learned potentials proposed, and r²SCAN+rVV10, optB88-vdW and RPBE are single points on those structures. optB88-vdW is close kin to rev-vdW-DF2, so their agreement shows little. RPBE has no dispersion, so it binds large fragments too weakly, to the slab and to each other. A star marks what is adsorbed. Energies are electronic, with no zero-point energy unless they say so. PET-MAD ran with D3 dispersion. The slab is Rh100, with its lowest 50 atoms held, in a cell of 1.57 nm² by 25 Å, with a dipole correction. Its k-mesh is 2×2 shifted for structures and 3×3 for energies, which are extrapolated from a Gaussian smearing of 0.2 eV. Each energy had a search for lower electronic states. rev-vdW-DF2's also tested for a magnet, and the other methods have spin only where it found one. In a bond or a structure the slab's atoms are marked (s) and the layer's (l), and z is from the slab's highest atom under the layer alone. Atoms count as bonded within 1.22 times the sum of their covalent radii plus 0.1 Å, and hollows of different stacking aren't told apart. Wavenumbers are with the slab held still, so by the reduced mass the stretch of a bond to one of its atoms is too low, by up to about half where that atom is much the lighter. The layer is held still too, so the stretch of a heavy atom's bond to one of its light atoms can be several times too low. The layer's copies are spectators, and whatever the equation names is added to them. Every structure has that same count, which stay whole on the slab but are arranged anew, and its energy is taken against the layer alone, as its own search arranged it, which needn't be the lowest way. What is added can squeeze the spectators into the rest of a small cell, which can cost more than on a wide face at this coverage. Only a metal atom that is added, bare or in a complex, may bond to spectators, and not if one of its ligands is their like. Any other bond to one counts as another species, and so as another step. Whether such a layer would form, or last at a process's temperature, isn't tested here. Each reactant and product is at its lowest found, in a cell of its own with the whole layer.", "the_layer_alone_in_rev-vdW-DF2": {"copies_by_their_bonds": {"C to 1 Rh (×5)": 3}}, "search": "The learned potential PET-MAD began 18 scans and 40 guesses with the bonds half made, tried tops in 112 further arrangements of the spectators, and refined the lowest. DFT tried 3 of its lowest paths, and a lower one may exist. Moves between sites, of the spectators too, are taken to be faster than the step.", "known_errors": ["Against 15 barriers of small molecules on Ru, Rh, Ir and NiAl, derived from measurements (three are those of functionals that match molecular beams, one of them RPBE), the mean absolute error was 0.41 eV (46% of the mean size) in rev-vdW-DF2, 0.50 (55%) in r²SCAN+rVV10, 0.35 (39%) in optB88-vdW and 0.16 (18%) in RPBE. On average rev-vdW-DF2 put the 7 from the gas 0.56 eV (77%) too low, the 5 splittings on the surface 0.29 eV (31%) too low and the 3 recombinations 0.28 eV (22%) too high. In rev-vdW-DF2, 29 differences between them of over 0.2 eV (0.87 on average) were 58% off, and 86% had the right sign. So rev-vdW-DF2 missed our pass mark (0.2 eV and 25%, with differences under 50% off and 85% right in sign). RPBE met it. Trends between faces are barely tested. No measured case had a halogen, a precursor or a large ligand, or was on Mo or a silicide.", "That check is of clean faces. Among spectators only two values were checked, water's binding among O on Ru and CO's barrier to burning among O on Rh (with 0.44 of a layer, against the measured 0.5), and the mean absolute error was 0.18 eV (20% of the mean size) in rev-vdW-DF2, 0.33 (37%) in r²SCAN+rVV10, 0.18 (21%) in optB88-vdW and 0.27 (30%) in RPBE. These are too few for a pass.", "A lower arrangement may exist. A fragment that is no step's reactant has seldom had such a start.", "Of 161 random states and tops on covered faces, a search twice as long from another seed found one lower by over 0.1 eV for 29 (18%), by 1.12 eV at most, and only a higher one for 25. It found one for 1 of the 2 that had none.", "In 14 random cases with no spin in the narrower cells, VASP's r²SCAN+rVV10 gave the saddles' heights over their two ends within 0.008 eV of this program's on average (1.0% of their mean size), and 0.04 eV at worst."], "outcome": "The top is a saddle that was converged on DFT's forces, with a negative curvature along its mode. DFT relaxations from its two sides gave the structures before and after it. Those could stop at 0.05 eV/Å, so either may be a shelf and no true minimum.", "top_above_the_reactants_eV": {"covered": {"rev-vdW-DF2": 0.66, "r²SCAN+rVV10": 0.68, "optB88-vdW": 0.76, "RPBE": 0.8, "range": "0.14 eV, 19% of their mean size (0.10 eV without RPBE)"}, "clean": {"rev-vdW-DF2": 0.68, "r²SCAN+rVV10": 0.71, "optB88-vdW": 0.77, "RPBE": 0.73}}, "top_above_the_free_molecule_eV": {"covered": {"rev-vdW-DF2": 0.03, "r²SCAN+rVV10": -0.1, "optB88-vdW": 0.02, "RPBE": 1.09, "range": "1.19 eV, 384% of their mean size (0.13 eV without RPBE)", "signs": "differ, but only by RPBE's"}, "clean": {"rev-vdW-DF2": -0.08, "r²SCAN+rVV10": -0.24, "optB88-vdW": -0.04, "RPBE": 0.78}}, "top_above_the_products_eV": {"covered": {"rev-vdW-DF2": 0.76, "r²SCAN+rVV10": 0.87, "optB88-vdW": 0.76, "RPBE": 0.52, "range": "0.35 eV, 48% of their mean size (0.11 eV without RPBE)"}, "clean": {"rev-vdW-DF2": 0.81, "r²SCAN+rVV10": 0.94, "optB88-vdW": 0.81, "RPBE": 0.61}}, "reaction_energy_eV": {"covered": {"rev-vdW-DF2": -0.09, "r²SCAN+rVV10": -0.18, "optB88-vdW": 0.0, "RPBE": 0.28, "range": "0.46 eV, 335% of their mean size (0.18 eV without RPBE)", "signs": "differ, but only by RPBE's"}, "clean": {"rev-vdW-DF2": -0.14, "r²SCAN+rVV10": -0.23, "optB88-vdW": -0.05, "RPBE": 0.11}}, "rise_of_the_top_from_the_clean_face_eV": {"rev-vdW-DF2": 0.11, "r²SCAN+rVV10": 0.13, "optB88-vdW": 0.07, "RPBE": 0.32, "range": "0.25 eV, 159% of their mean size (0.06 eV without RPBE)", "signs": "agree"}, "rates": {"about": "By transition-state theory, at kT/h over the highest in free energy of the top and the two sides, with no tunnelling, diffusion or count of equivalent paths. Where two fragments meet, a constant is per site, and is to be multiplied by both coverages. The adsorbate's atoms vibrate harmonically on a rigid slab, with imaginary modes and those under 50 cm⁻¹ raised to that, which understates the entropy of what is loosely bound. They leave out the layer's own vibrations and the entropy of its arrangements.", "°C": [200, 300, 400], "forward": {"rev-vdW-DF2_zero_point_change_to_the_top_eV": -0.18, "rev-vdW-DF2_prefactor_over_the_top_at_300_°C_per_s": "5.6e+12", "log10_rate_constant_per_s": {"rev-vdW-DF2": [7.5, 8.5, 9.2], "r²SCAN+rVV10": [7.3, 8.3, 9.0], "optB88-vdW": [6.5, 7.6, 8.5], "RPBE": [6.0, 7.3, 8.2], "range": [1.5, 1.2, 1.0], "range_without_RPBE": [1.0, 0.9, 0.7]}}, "backward": {"rev-vdW-DF2_zero_point_change_to_the_top_eV": -0.03, "rev-vdW-DF2_prefactor_over_the_top_at_300_°C_per_s": "5.8e+13", "log10_rate_constant_per_s": {"rev-vdW-DF2": [5.9, 7.4, 8.4], "r²SCAN+rVV10": [4.7, 6.4, 7.5], "optB88-vdW": [5.9, 7.3, 8.3], "RPBE": [8.4, 9.4, 10.1], "range": [3.7, 3.0, 2.6], "range_without_RPBE": [1.2, 1.0, 0.9]}}, "from_the_gas": {"about": "Of an ideal gas that is trapped at every collision, and then either leaves or takes this step, on 15 sites a nm². It assumes a free way to where the path begins, which may be a ready hole in the layer, so the real chance may be orders of magnitude lower.", "collisions_per_site_and_s_at_10_Pa": [12000.0, 11000.0, 10000.0], "log10_chance_per_collision_if_the_way_in_is_free": {"rev-vdW-DF2": [-2.6, -2.6, -2.6], "r²SCAN+rVV10": [-1.1, -1.4, -1.6], "optB88-vdW": [-2.5, -2.5, -2.5], "RPBE": [-13.9, -11.9, -10.5], "range": [12.8, 10.5, 8.9], "range_without_RPBE": [1.5, 1.2, 1.0]}}}, "in_rev-vdW-DF2": {"apart": {"CH3CH2OH*": "no bond to the slab", "CH3CHOH*": "C to 1 Rh; O to 1 Rh", "H*": "H to 3 Rh"}, "along_the_path": {"before": {"eV_against_the_top_on_the_structures_mesh": -0.69, "parting_C5–H7_Å": 1.11, "bonded": "no bond to the slab"}, "top": {"eV_against_the_top_on_the_structures_mesh": 0.0, "parting_C5–H7_Å": 1.54, "bonded": "C to 1 Rh; H to 1 Rh"}, "after": {"eV_against_the_top_on_the_structures_mesh": -0.56, "parting_C5–H7_Å": 2.41, "bonded": "C to 1 Rh; H to 3 Rh"}}, "at_the_top": {"bonds_to_the_slab_Å": {"C5–Rh(s)": [2.31], "H7–Rh(s)": [1.66]}, "own_bonds_Å": {"C1–H2": 1.1, "C1–H3": 1.1, "C1–H4": 1.1, "C1–C5": 1.51, "C5–H6": 1.1, "C5–O8": 1.39, "O8–H9": 0.99}, "bader_charge_e": -0.04, "bader_charges_e": {"C1": 0.04, "H2": 0.01, "H3": 0.01, "H4": 0.0, "C5": 0.42, "H6": 0.04, "H7": -0.02, "O8": -1.07, "H9": 0.52}, "work_function_eV": {"the_layer_alone": 3.85, "with_it": 3.9}, "wavenumbers_cm-1": "883i 32 60 74 158 218 228 372 426 455 538 843 904 1000 1064 1133 1236 1325 1351 1414 1430 1752 2884 2923 2989 3007 3300", "to_the_nearest_spectators_Å": ["H9–H(l) 2.38", "H9–H(l) 2.44", "H4–H(l) 2.60"], "structure_Å": "C1 0.00 0.00 3.14; H2 -0.40 -0.94 2.75; H3 -0.40 0.17 4.15; H4 1.10 -0.08 3.22; C5 -0.41 1.14 2.24; H6 -1.51 1.19 2.13; H7 0.56 0.67 1.14; O8 0.15 2.34 2.70; H9 -0.10 3.04 2.04; Rh(s) -0.49 1.10 -0.07; H(l) -1.96 4.34 2.73; H(l) 0.39 5.32 2.74; H(l) 3.20 -1.41 2.45"}}, "notes": ["CH3CH2OH* is bound differently on the clean face (O to 1 Rh), so the two faces' values are of unlike states.", "Some of the clean face's values are from a cell of another width.", "In RPBE the reactant lies above the free molecule at this structure, so barriers and rates from that state mean little there."], "doubts": ["The barrier to getting through the layer from the gas has no estimate here, and may be what limits this step."], "run_times": ["a search for a fragment's layers with the learned potential PET-MAD (191 atoms): 3,828 s on 16 vCPUs (AMD EPYC).", "anneals by molecular dynamics, and relaxations with a learned potential, and not DFT (139 atoms): 109 s on one shared H100.", "relaxations with a learned potential, and not DFT (139 atoms): 2 s on one shared H100.", "rev-vdW-DF2 relaxation of a slab in our DFT code, 4 runs (139 atoms): 261 to 433 s each on 16 vCPUs (AMD EPYC).", "a run of our DFT code that needed more memory (139 atoms): 1,418 s on 16 vCPUs (AMD EPYC).", "rev-vdW-DF2 single point on a slab in our DFT code, with a search for lower electronic states (139 atoms): 635 s on 32 vCPUs (AMD EPYC).", "a search for a fragment's poses with the learned potential PET-MAD (109 atoms): 846 s on 16 vCPUs (AMD EPYC).", "a search for a step's saddles with the learned potential PET-MAD, 2 runs (109 to 148 atoms): 1,495 to 2,487 s each on 16 vCPUs (AMD EPYC).", "a search for a fragment's poses among spectators with the learned potential PET-MAD (148 atoms): 572 s on 16 vCPUs (AMD EPYC).", "rev-vdW-DF2 search for a saddle and its ends in our DFT code, with the learned potential PET-MAD choosing the steps (148 atoms): 1,869 s on 16 vCPUs (AMD EPYC).", "rev-vdW-DF2 single point on a slab in our DFT code, with a search for lower electronic states, 3 runs (139 to 148 atoms): 92 to 1,276 s each on 16 vCPUs (AMD EPYC, Intel Xeon).", "r²SCAN+rVV10 single point on a slab in our DFT code, with a search for lower electronic states, 2 runs (139 to 148 atoms): 624 to 1,041 s each on 16 vCPUs (Intel Xeon).", "optB88-vdW single point on a slab in our DFT code, with a search for lower electronic states, 2 runs (139 to 148 atoms): 96 to 456 s each on 16 vCPUs (AMD EPYC, Intel Xeon).", "RPBE single point on a slab in our DFT code, with a search for lower electronic states, 2 runs (139 to 148 atoms): 96 to 117 s each on 16 vCPUs (AMD EPYC).", "rev-vdW-DF2 force constants of an adsorbate by finite differences in our DFT code, 2 runs (148 atoms): 1,112 to 1,943 s each on 16 vCPUs (AMD EPYC, Intel Xeon)."]}